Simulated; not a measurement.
{"formula": "ZnBr2", "space_group": "I4_1/acd", "property": "band gap", "method": {"name": "HSE06, without phonons or spin–orbit coupling, but for the values that name the coupling", "program": "dft"}, "notes": ["The change that spin–orbit coupling makes to the gap is from HSE06 made self-consistent with it."], "structure": {"origin_choice": 2, "cell": {"a": 11.204, "c": 21.837}, "sites": [["Zn", "32g", 0.1159, 0.1244, 0.3128], ["Br", "16d", 0, 0.25, 0.0042], ["Br", "16e", 0.2429, 0, 0.25], ["Br", "32g", 0.0082, -0.0015, 0.8755]], "relaxed_in": "r²SCAN+rVV10", "starting_structure": "a measured one from the Crystallography Open Database"}, "values": {"band_gap_eV": 4.52, "gap_type": "direct", "valence_top_at": "Γ", "conduction_bottom_at": "Γ", "least_direct_gap_eV": 4.52, "band_gap_with_spin_orbit_eV": 4.34, "least_direct_gap_with_spin_orbit_eV": 4.34}, "ground_state": {"method": "r²SCAN+rVV10", "program": "dft", "energy_above_hull_meV_per_atom": 0, "band_gap_eV": 3.74, "magnetic_order": "none"}, "notes_on_the_results": {"on_the_method": {"known_error": "In our tests on ten ionic halides to which it gave 4 to 6 eV, HSE06 was 1.1 to 2.6 eV narrower than the measured band gap."}}, "run_times": {"this_property": ["HSE06 single point with band energies (48 atoms, 9 k-points, bands at 4 k-points): 60 s on 32 vCPUs (AMD EPYC).", "r²SCAN+SOC single point with band energies (48 atoms, 9 k-points, with a search for the band edges over many further k-points): 44 s on 16 vCPUs (AMD EPYC).", "HSE06+SOC single point (48 atoms, 9 k-points): 3.6 min on 32 vCPUs (AMD EPYC).", "r²SCAN single point (48 atoms, 2×2×2 k-mesh): 24 s on 4 vCPUs (AMD EPYC).", "r²SCAN single point (48 atoms, 32 k-points): 14 s on 16 vCPUs (AMD EPYC).", "r²SCAN single point with band energies, 2 runs (48 atoms, 2×2×2 k-mesh): 7 s (bands at 3 k-points) and 24 s (bands at 20 k-points) on 16 vCPUs (AMD EPYC).", "Together these used 2.9 vCPU-hours."]}}